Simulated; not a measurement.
{"formula": "Ba2Fe2O5", "space_group": "Imma", "property": "effective masses", "method": {"name": "r²SCAN+U without spin–orbit coupling or phonons, as the bare bands' conductivity masses, averaged over each edge's carriers at 300 K", "program": "The DFT code and BoltzTraP2 26.3.1", "known_error": "We have no test on magnets, whose masses depend strongly on the functional and the U."}, "notes": ["A carrier's mass is the harmonic mean over directions.", "The distance to the next band is the least at one k-point, among the states within 0.1 eV of the edge.", "The moments are held in their order, which a real crystal may have lost at 300 K. Another order, even of nearly the same energy, can halve or double a heavy mass.", "These masses can depend strongly on the U, and with the same U two codes differed by a quarter in one of our tests. Real carriers in such a crystal may hop as small polarons, which are left out.", "The remaining notes are on the crystal's structure and ground state.", "In our tests on oxides, the gap in r²SCAN with a U missed measured ones by 0.5 eV on average, and was about as often too wide as too narrow.", "r²SCAN+U can choose the wrong magnetic order, or give one to a crystal that really has none."], "caution": "The crystal's structure or ground state is in some doubt; see the notes after the results.", "structure": {"cell": {"a": 5.795, "b": 15.535, "c": 5.885}, "sites": [["Ba", "8h", 0, 0.1163, 0.5003], ["Fe", "4a", 0, 0, 0], ["Fe", "4e", 0, 0.25, 0.0528], ["O", "4c", 0.25, 0.25, 0.25], ["O", "8g", 0.25, 0.0078, 0.25], ["O", "8h", 0, 0.1375, 0.9451]], "relaxed_in": "r²SCAN+U (U = 2.5 eV on Fe)", "starting_structure": "a calculated one from the Materials Project"}, "values": {"electron_mass_mₑ": 2.0, "electron_masses_by_direction_mₑ": {"along b": 0.96, "along a": 2.6, "along c": 16}, "electron_density_of_states_mass_mₑ": 2.8, "effective_density_of_conduction_states_at_300_K_per_cm3": 1.2e+20, "distance_to_the_next_conduction_band_of_its_spin_eV": 0.04, "hole_mass_mₑ": 0.86, "hole_masses_by_direction_mₑ": {"along a": 0.48, "along c": 0.76, "along b": 15}, "hole_density_of_states_mass_mₑ": 1.9, "effective_density_of_valence_states_at_300_K_per_cm3": 6.6e+19, "distance_to_the_next_valence_band_of_its_spin_eV": 0.0}, "ground_state": {"method": "r²SCAN+U", "program": "dft", "energy_above_hull_meV_per_atom": 22, "magnetic_order": "antiferromagnetic"}, "notes_on_the_results": {"notes": ["The magnetic cell is twice as large as the crystal's primitive cell. That folds the bands, so the next band can be the same one, brought from another wavevector.", "The remaining notes are on the crystal's structure and ground state.", "The crystal's relaxation began in space group Ima2 with 18 atoms in the primitive cell, and ended within 0.03 Å of the higher symmetry of space group Imma.", "The crystal lies 22 meV per atom above another structure of this formula, one from the Materials Project in space group P2_1/c."]}, "run_times": {"this_property": ["r²SCAN+U single point with band energies, 8 runs (36 atoms, 80 k-points, spin-polarised): from 86 s (bands at 27 k-points) to 5.0 min (bands at 249 k-points) on 16 vCPUs (AMD EPYC), summing to 31 min.", "BoltzTraP2, band interpolation and Boltzmann transport (36 atoms, 28 bands, 545 irreducible k-points): 14 s on 4 vCPUs (AMD EPYC).", "Together these used 8.2 vCPU-hours."]}}